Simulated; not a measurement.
{"formula": "CsKZn2Sb2", "space_group": "P-3m1", "property": "relaxed structure and formation energy", "method": {"name": "r²SCAN+rVV10", "program": "dft"}, "notes": ["A learned potential took the relaxation's first steps, and DFT finished it. No distortion of lower symmetry was looked for, except any that an order of spins or orbitals brings, so the crystal may be unstable against one.", "The values with spin–orbit coupling rest on a further run, with no atom moved. All the others leave it out.", "The hull is built from a list of measured and predicted phases of these elements, in the same method. Most of those were relaxed by a learned potential and then loosely by DFT, which in a few left the potential's cell as it was.", "The formation energy is relative to bcc Cs, bcc K, hcp Zn and rhombohedral Sb.", "Our list of phases has no other structure of this formula, so none was compared.", "Without spin–orbit coupling, a narrow gap in r²SCAN+rVV10 of a compound of Sb, Te, Hg or Tl can be too wide as well as too narrow.", "With spin–orbit coupling a gap in r²SCAN+rVV10 is usually too narrow, so it needn't be nearer the real one than the gap without."], "structure": {"cell": {"a": 4.526, "c": 11.167}, "sites": [["Cs", "1a", 0, 0, 0], ["K", "1b", 0, 0, 0.5], ["Zn", "2d", "1/3", "2/3", 0.2705], ["Sb", "2d", "1/3", "2/3", 0.7325]], "relaxed_in": "r²SCAN+rVV10", "before_relaxation": {"source": "a calculated one from the Alexandria database", "space_group": "P-3m1", "cell": {"a": 4.602, "c": 11.434}, "sites": [["Cs", "1a", 0, 0, 0], ["K", "1b", 0, 0, 0.5], ["Zn", "2d", "1/3", "2/3", 0.2698], ["Sb", "2d", "1/3", "2/3", 0.7344]]}}, "values": {"formation_energy_eV_per_atom": -0.502, "energy_above_hull_meV_per_atom": 0, "cohesive_energy_eV_per_atom": 2.28, "band_gap_eV": 0.93, "gap_is_direct": false, "least_direct_gap_eV": 0.98, "density_g_per_cm3": 4.58, "volume_Å3_per_atom": 33.02, "magnetic_order": "none", "formation_energy_with_spin_orbit_eV_per_atom": -0.503, "band_gap_with_spin_orbit_eV": 0.74, "least_direct_gap_with_spin_orbit_eV": 0.79, "dimensions_of_bonding": 3, "is_polar": false, "nearest_neighbours_Å": {"Zn–Sb": 2.61, "K–Zn": 3.66, "Cs–Sb": 3.97}, "neighbours": {"Cs": "6 Sb at 3.97 Å, 6 Zn at 3.99 Å and 6 Cs at 4.53 Å", "K": "6 Zn at 3.66 Å, 6 Sb at 3.68 Å and 6 K at 4.53 Å", "Zn": "3 Sb at 2.61 Å, 3 K at 3.66 Å and 3 Cs at 3.99 Å", "Sb": "3 Zn at 2.61 Å, 3 K at 3.68 Å and 3 Cs at 3.97 Å"}, "lowest_mixture_of_other_formulas": [{"formula": "CsZnSb", "space_group": "P6_3/mmc", "share_of_atoms": 0.5, "formation_energy_eV_per_atom": -0.504, "structure_is_by_analogy": true}, {"formula": "KZnSb", "space_group": "P6_3/mmc", "share_of_atoms": 0.5, "formation_energy_eV_per_atom": -0.499, "structure_is_from": "the Materials Project"}], "energy_above_that_mixture_meV_per_atom": -1}, "notes_on_the_results": {"notes": ["The relaxed crystal is itself among the listed phases, one from Alexandria.", "No moments survive from a start with parallel spins.", "The band gap is indirect, from Γ to M. The least direct gap lies at Γ."], "on_the_method": {"known_error": "On compounds with a large volume per atom in our tests, it missed measured formation enthalpies by 0.06 eV per atom and volumes by 1.7% on average. Its competing phases and elements may have used any of our builds. Put on one zero, their energies agreed within 0.13 meV per atom in nine of ten, but about one magnetic run in fifty ended in another state."}}, "run_times": {"relaxation_and_ground_state": ["The learned potential PET-MAD, first guess at the structure, which DFT may not use (6 atoms): 12 s on 4 vCPUs (AMD EPYC).", "r²SCAN+rVV10 single point, 4 runs (6 atoms): from 9 s (256 k-points) to 14 s (243 k-points) on 4 vCPUs (Intel Xeon), summing to 44 s.", "r²SCAN+rVV10 relaxation (6 atoms, 144 k-points, 4 steps): 19 s on 4 vCPUs (Intel Xeon).", "r²SCAN+rVV10 single point with band energies, 2 runs (6 atoms, 144 k-points): 12 s (bands at 8 k-points) and 20 s (bands at 69 k-points) on 4 vCPUs (Intel Xeon).", "r²SCAN+rVV10+SOC single point with band energies (6 atoms, 72 k-points, bands at 6 k-points): 20 s on 4 vCPUs (Intel Xeon).", "r²SCAN+rVV10+SOC single point with band energies (6 atoms, 72 k-points, with a search for the band edges over many further k-points): 13 s on 16 vCPUs (Intel Xeon).", "Together these used 12 vCPU-minutes."]}}